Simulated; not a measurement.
{"formula": "Zr3GaC2", "space_group": "P6_3/mmc", "property": "phonon-limited electrical resistivity", "method": {"name": "An attempt at harmonic phonons and their coupling to the electrons by linear response in r²SCAN, without spin–orbit coupling", "program": "dft", "known_error": "In our tests, several metals that have been made had an imaginary phonon in PBEsol, and of the 48 that didn't, three had one in r²SCAN."}, "structure": {"cell": {"a": 3.345, "c": 19.485}, "sites": [["Zr", "2a", 0, 0, 0], ["Zr", "4f", "1/3", "2/3", 0.1333], ["Ga", "2b", 0, 0, 0.25], ["C", "4f", "1/3", "2/3", 0.5726]], "relaxed_in": "r²SCAN", "starting_structure": "a calculated one, made by putting other elements into a structure from the Materials Project or the Crystallography Open Database and relaxing it with the learned potential PET-OMat"}, "values": {"resistivity_300K_microohm_cm": null}, "ground_state": {"method": "r²SCAN", "program": "dft", "energy_above_hull_meV_per_atom": 0, "magnetic_order": "none"}, "notes_on_the_results": {"notes": ["No value is given. In r²SCAN it has an imaginary harmonic phonon, of 5.0i meV at q = (0.5, 0, 0) in the reciprocal axes of the cell that is given. The crystal may distort, or be held by its atoms' own motion, or the functional may be wrong. In that phonon, Ga has 95% of the atoms' mean square displacement. That displacement is 96% in the plane of a and b. Of the mean square motion between Ga and its nearest neighbours (Zr), 13% is along the bonds and the rest across them."]}, "run_times": {"this_property": ["r²SCAN single point, 2 runs (12 atoms): 9 s (98 k-points) and 15 s (675 k-points) on 4 vCPUs (AMD EPYC).", "r²SCAN relaxation (12 atoms, 242 k-points, 3 steps): 7 s on 16 vCPUs (AMD EPYC).", "r²SCAN DFPT electron–phonon coupling with its ground state, Boltzmann resistivity and Eliashberg equations, stopped early after an imaginary phonon (12 atoms, 128 k-points, 16-point q-mesh): 1.8 min on 60 vCPUs (Intel Xeon).", "Together these used 1.9 vCPU-hours."]}}